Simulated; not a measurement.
{"formula": "K2LaPuS4", "space_group": "P2/m", "property": "electric field gradients and quadrupole couplings", "method": {"name": "r²SCAN+rVV10", "program": "dft", "known_error": "In our tests on 74 crystals, none a known magnet or with a U, 83 quadrupole couplings lay typically 10% from the measured ones, but small ones can be far off, and in four salts with nearly degenerate d orbitals Fe's Mössbauer splittings were mostly 1.6 to 3 times too large."}, "notes": ["The gradients are for atoms at rest. Vzz is the tensor's principal value of largest size. A coupling is the size of eQVzz/h, for the isotope's tabulated quadrupole moment Q (Stone, IAEA, INDC(NDS)-0833, 2021). A site's number counts its element's sites in the structure's order.", "Spin–orbit coupling is left out, which can move the gradients at and beside Pu. In our tests it moved some heavy elements' by next to nothing, and Bi's in Bi₂Se₃ by over half.", "The gradients are those of the magnetic state, whose order, uneven filling of the orbitals or slight distortion can give a site a gradient or an asymmetry that the structure's symmetry forbids. Where it makes a site's atoms differ, the largest is given. An NQR line leaves out the hyperfine field of that order, which would split it.", "The remaining notes are on the crystal's structure and ground state.", "A partly filled 5f shell has several states in r²SCAN, and a calculation can end in one that is up to 0.1 eV per atom above the lowest, with another gap and another ranking of the magnetic orders.", "r²SCAN puts the filled 5f levels of plutonium too high and the empty ones too low, so the real gap may be much wider than r²SCAN's.", "With spin–orbit coupling a gap in r²SCAN+rVV10 is usually too narrow, so it needn't be nearer the real one than the gap without.", "r²SCAN+rVV10 can choose the wrong magnetic order, or give one to a crystal that really has none."], "caution": "Some of these results are doubtful; see the notes after them.", "structure": {"cell": {"a": 7.266, "b": 4.221, "c": 7.64, "beta": 108.6}, "sites": [["K", "1a", 0, 0, 0], ["K", "1e", 0.5, 0.5, 0], ["La", "1f", 0, 0.5, 0.5], ["Pu", "1g", 0.5, 0, 0.5], ["S", "2m", 0.2437, 0, 0.711], ["S", "2n", 0.2713, 0.5, 0.2927]], "relaxed_in": "r²SCAN+rVV10", "starting_structure": "a calculated one from the Alexandria database"}, "values": {"sites": {"K1": {"Vzz_1e21_V_per_m2": -1.17, "asymmetry": 0.17, "isotope": "39K", "quadrupole_coupling_size_MHz": 1.7, "highest_NQR_line_MHz": 0.856}, "K2": {"Vzz_1e21_V_per_m2": -1.39, "asymmetry": 0.2, "isotope": "39K", "quadrupole_coupling_size_MHz": 2.02, "highest_NQR_line_MHz": 1.02}, "La": {"Vzz_1e21_V_per_m2": 6.36, "asymmetry": 0.19, "Vzz_axis": "at 55° to its shortest bond (to S)", "isotope": "139La", "quadrupole_coupling_size_MHz": 31.7, "highest_NQR_line_MHz": 6.76}, "Pu": {"Vzz_1e21_V_per_m2": null}, "S1": {"Vzz_1e21_V_per_m2": 1.2, "asymmetry": 0.5, "isotope": "33S", "quadrupole_coupling_size_MHz": 2.02, "highest_NQR_line_MHz": 1.05}, "S2": {"Vzz_1e21_V_per_m2": -0.84, "asymmetry": 0.93, "isotope": "33S", "quadrupole_coupling_size_MHz": 1.41, "highest_NQR_line_MHz": 0.798}}}, "ground_state": {"method": "r²SCAN+rVV10", "program": "dft", "energy_above_hull_meV_per_atom": 3, "magnetic_order": "ferromagnetic", "kind_of_order_is_decided_in_this_method": false}, "notes_on_the_results": {"notes": ["In 10²¹ V/m², Vzz comes out as +16.7 (asymmetry 0.02) at Pu. That isn't given as a value, since the f shell may be partly filled, and this calculation can't be relied on for which of its orbitals are filled.", "Where the asymmetry is near 1, Vzz's sign and axis say little.", "The remaining notes are on the crystal's structure and ground state.", "The ground state's moments on plutonium are the spins alone, without the orbital moments that spin–orbit coupling brings. The real moments on plutonium, and their order, may be quite different, or they may vanish.", "The magnetic order is undecided, since the lowest states are too close to rank with confidence.", "The gap depends on the order: in r²SCAN+rVV10 and on the same k-points, another state, with opposed spins and no net moment, has a gap that is 0.25 eV wider."]}, "run_times": {"this_property": ["r²SCAN+rVV10 single point with electric field gradients (8 atoms, 210 k-points, spin-polarised): 39 s on 16 vCPUs (Intel Xeon)."]}}